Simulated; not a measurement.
{"formula": "Be2(BO3)(OH)", "space_group": "Pbca", "property": "the electronic and static permittivities, Born charges and optical vibrations at Γ", "method": {"name": "the dielectric response, starting from the crystal as relaxed in r²SCAN0", "program": "our DFT code", "run_in": "r²SCAN0", "as_run": ["Our DFT code calculated the response to a field and the vibrations at Γ by perturbation theory in r²SCAN0, for the relaxed crystal. The force constants come from a coarser k-mesh than usual, and are corrected by the change that r²SCAN shows between the two."], "by_quantity": ["birefringence: r²SCAN0, of the electrons alone, at long wavelengths; in size", "refractive index: r²SCAN0, of the electrons alone, at long wavelengths"], "in_general": "Perturbation theory gives the electronic permittivity and, except in most magnets, the Born charges. Where it can't take the ground state's functional, another stands in. Harmonic vibrations give the ions' part. Against measurements, r²SCAN's electronic permittivity was typically 5% off (HSE06's 2%), at worst 31% high or 66% low, and the top frequency 3%. Across 120 crystals, r²SCAN's static permittivity was typically 4% off below 20, and 21% above. Our DFT code gives the electrons' response and force constants. A repeat uses VASP. Our own scripts take slopes where runs give only forces or Berry phases, impose symmetry and sum rules, find the modes, and apply Gonze and Lee's formulas."}, "notes": ["Our DFT code calculated the response to a field and the vibrations at Γ by perturbation theory in r²SCAN0, for the relaxed crystal. The force constants come from a coarser k-mesh than usual, and are corrected by the change that r²SCAN shows between the two."], "values": {"electronic_permittivity": 2.45, "static_permittivity": 4.5, "refractive_index": 1.564, "birefringence": 0.068, "lowest_optical_vibration_at_Γ_in_cm⁻¹": 90, "highest_vibration_at_Γ_without_the_longitudinal_shift_in_cm⁻¹": 3735, "highest_vibration_at_Γ_with_the_longitudinal_shift_in_cm⁻¹": 3735}, "structure": {"cell": {"a": 4.402, "b": 9.702, "c": 12.084}, "sites": [["Be", "8c", 0.2227, 0.2365, 0.068], ["Be", "8c", 0.2401, 0.0016, 0.1889], ["H", "8c", 0.0398, 0.1861, 0.7235], ["B", "8c", 0.2268, 0.1056, 0.3934], ["O", "8c", 0.0823, 0.6, 0.1026], ["O", "8c", 0.1172, 0.6867, 0.4658], ["O", "8c", 0.1187, 0.5369, 0.3125], ["O", "8c", 0.2043, 0.1618, 0.6745]], "relaxed_in": "r²SCAN0", "starting_structure": "a calculated one from the Materials Project"}, "notes_on_the_results": {"notes": ["Electronic permittivity ε∞, with the ions held: 2.56 along a, 2.35 along b and 2.44 along c, with a mean of 2.45. Well below the gap and above the vibrations, the mean gives a refractive index of 1.564, and the birefringence is 0.068.", "Born charges in e, as means over directions, with their range over an element's sites: Be +1.85 to +1.86, H +0.53, B +2.11, O −1.65 to −1.44.", "Static permittivity, with the ions free and the cell held: 4.81 along a, 4.28 along b and 4.54 along c, with a mean of 4.55. Of the 2.10 that the ions add to the mean, 0.44 comes from the vibration at 782 cm⁻¹ (kinetic energy 77% Be and 19% O) and 0.24 from that at 756 cm⁻¹ (64% Be and 34% O). The polar vibrations' mean frequency, weighted by what each adds and taken over inverse squares, is 767 cm⁻¹. That leaves out those under 376 cm⁻¹, which together add only 0.10.", "Optical vibrations at Γ, without the longitudinal shift, run from 90 to 3735 cm⁻¹, and number 189. The lowest one's kinetic energy is 73% O, 15% Be and 12% B, and the highest one's 94% H. With the field that a long polar wave brings, the highest frequency in any direction is 3735 cm⁻¹."]}, "run_times": {"this_calculation": ["Our DFT code, r²SCAN0 DFPT Γ-point phonons with their ground state (64 atoms, 8 k-points): 34 min on 32 vCPUs (AMD EPYC).", "Our DFT code, r²SCAN DFPT Γ-point phonons with their ground state, 2 runs (64 atoms): 60 s (8 k-points) and 79 s (20 k-points) on 16 vCPUs (AMD EPYC).", "Our DFT code, r²SCAN0 single point (64 atoms, 6 k-points): 16 s on 16 vCPUs (AMD EPYC).", "Our DFT code, r²SCAN0 DFPT permittivity and Born charges with their ground state (64 atoms, 6 k-points): 6.3 min on 16 vCPUs (AMD EPYC).", "Together these used 21 vCPU-hours."]}}